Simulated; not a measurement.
{"formula": "CsLiCd3O4", "space_group": "Cm", "property": "band gap", "method": {"name": "HSE06, without phonons or spin–orbit coupling, but for the values that name the coupling", "program": "dft", "known_error": "In our tests on 31 oxides and halides of Zn, Cd, Ga, In, Ge, Sn or Sb, HSE06's gap was nearly always narrower than the measured one, by 0.55 eV on average."}, "values": {"band_gap_eV": 2.28, "gap_type": "direct", "valence_top_at": "Γ", "conduction_bottom_at": "Γ", "least_direct_gap_eV": 2.28, "band_gap_with_spin_orbit_eV": 2.28}, "structure": {"cell": {"a": 12.158, "b": 3.786, "c": 8.543, "beta": 132.99}, "sites": [["Cs", "2a", 0, 0, 0], ["Li", "2a", 0.1999, 0, 0.5975], ["Cd", "2a", 0.3796, 0, 0.2205], ["Cd", "2a", 0.6295, 0, 0.779], ["Cd", "2a", 0.7969, 0, 0.4592], ["O", "2a", 0.2503, 0, 0.868], ["O", "2a", 0.3953, 0, 0.636], ["O", "2a", 0.6215, 0, 0.4775], ["O", "2a", 0.7636, 0, 0.1758]], "relaxed_in": "r²SCAN", "starting_structure": "a calculated one, made by putting other elements into a structure from the Materials Project or the Crystallography Open Database and relaxing it with the learned potential PET-OMat"}, "ground_state": {"method": "r²SCAN", "program": "dft", "energy_above_hull_meV_per_atom": 15, "band_gap_eV": 1.43, "magnetic_order": "none"}, "notes_on_the_results": {"notes": ["Spin–orbit coupling doesn't change the gap in r²SCAN on this structure, and so is taken not to change HSE06's."]}, "run_times": {"this_property": ["HSE06 single point with band energies (9 atoms, 135 k-points, bands at 6 k-points): 21 s on 16 vCPUs (AMD EPYC).", "r²SCAN+SOC single point with band energies (9 atoms, 72 k-points, with a search for the band edges over many further k-points): 30 s on 16 vCPUs (Intel Xeon).", "Together these used 14 vCPU-minutes.", "Of these, the runs added for a study of the band edges with spin–orbit coupling (methods run: r²SCAN+SOC) used 8.0 vCPU-minutes.", "A calculation may also rest on runs that weren't added for it."]}}